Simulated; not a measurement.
{"film": "amorphous In–Ga–Zn oxide (In:Ga:Zn = 4:2:3)", "defect": "one H in an oxygen vacancy", "method": "Plane-wave PAW DFT in VASP 6.6.1, with the potentials In_d, Ga_d_GW, Zn, O and H, at 450 eV, in a periodic amorphous cell of about 72 metal atoms, made self-consistent at the one k-point (¼, ¼, ¼). Each run begins with a rough one in PBEsol, which in a charged cell gives a BRMIX warning, as it starts from neutral atoms. Every run is a single point at a structure that r²SCAN relaxed in our DFT code, in a cell that a learned potential had quenched. A defect's structure is a minimum from a search about one site. It needn't be the lowest there, nor its charge the stable one. The cell has one defect for about 100 O, and a uniform background cancels any charge. Its O are matched to the perfect film's by the least movement, which also names any vacant site, and a distance from the defect is from the nearest of that site and its H. r²SCAN and LAK are meta-GGAs, and HSE06 is a screened hybrid. A hyperfine coupling, as ESR or ENDOR sees it, is between the cell's one unpaired electron and a nucleus, with the atoms at rest, scalar relativity and no spin–orbit coupling. It has an isotropic (Fermi contact) part and a dipolar one, and its principal values include both. The core's polarisation is included for O, and left out for the metals. The nuclear g-factors are 5.586 for ¹H, −0.758 for ¹⁷O, 1.231 for ¹¹⁵In, 1.344 for ⁶⁹Ga and 0.350 for ⁶⁷Zn, from PySCF's table. An atom's spin is that within its own sphere, so the atoms' spins add up to less than one, and H's small sphere holds only about 37% of a neutral H atom's. The spread is the share of the atoms over which the spin lies, by the participation ratio of their spins' sizes. The pattern's standard deviation is that in field of all the ESR lines together, resolved splittings included, from the couplings of all the cell's In, Ga and H, taken as those isotopes, over all directions, at a g of 2 and in a much greater field. It isn't one line's width, and where one nucleus gives most of it, ESR may see separate lines. In, Ga and Zn count as bonded to O within 2.65, 2.35 and 2.5 Å, and to H within 2.45, 2.2 and 2.25, and H to O within 1.3.", "film's_making": "The film is modelled by 6 cubic, periodic and stoichiometric cells of 168 atoms, with no surface and no hydrogen of their own. A learned potential cooled each from a melt, at 10 K/ps from 1,900 to 700 K, at no pressure. 2 more of this film's cells were dropped for beginning to crystallise. r²SCAN relaxed the cells to zero pressure, though a cube keeps a shear stress of about 1 GPa, and aged them: it put a vacancy (neutral, and +2) or a proton at each O, or a hydride beside each metal atom, relaxed, undid that and relaxed again, and kept any form that was over 0.04 eV lower with no O–O or metal–metal bond. A wider search can still find lower ones. A sputtered or ALD film isn't made so, and its structure may differ.", "known_errors": "Such a form is almost never the stable one, and many sites have none. Of about 2,100, 99% lay over the mean of the two neighbouring charges in HSE06, and a neutral H atom by 1.7 to 3.2 eV. In eight small radicals in r²SCAN, each element's largest principal values were on average within 3% of those of PySCF with all electrons. In another, whose spin lies in a p orbital of O, r²SCAN's isotropic part there was 50% too large, and HSE06's 4%. At a Zn with spin in its d shell, the core's term that is left out can exceed the isotropic coupling. In six defects' cells in r²SCAN, four k-points moved the largest isotropic coupling by at most 3%, though in three the gap closed, so a larger cell, which wasn't tried, might not hold the electron so. LAK's and HSE06's values are at r²SCAN's structure, and would differ at their own. No second code has repeated a film.", "lab_check": "Against the largest principal values at ten nuclei, of interstitial Zn in ZnSe, H in CaF₂, muonium in MgO and the radicals ZnH, GaO and InO, HSE06's median miss was 5%, with eight within 30%, which passes our bars of 15% and three quarters. r²SCAN's was 5%, and LAK's 6%. But the only Ga and In among them, in GaO and InO, were 46 and 68% too small in HSE06, 30 and 44% in r²SCAN, and 10 and 12% in LAK. We found no measured coupling of a vacancy, or in a film.", "series": "Hyperfine couplings: single H atoms in oxygen vacancies in amorphous In–Ga–Zn oxide (In:Ga:Zn = 4:2:3)", "cell": {"name": "cell 2, site 73", "atoms_with_no_defect": "In32 Ga16 Zn24 O96", "side_Å": 12.93, "film's_density_g/cm³": 6.04}, "charge": "0", "hydrogen_is": "H on metal", "metals_about_the_vacant_site_in_the_perfect_film": "In2Zn2", "atoms_within_4_Å_of_the_defect_or_described_below,_by_their_numbers_in_this_cell,_xyz_in_Å": "the vacant site: 0.48 -1.34 -0.89; H 167: 0.00 0.00 0.00; Zn 65: 0.35 -0.95 1.30; In 6: 2.25 -2.13 -0.89; In 5: -1.85 0.92 -0.60; In 21: 0.72 -0.18 -2.81; Zn 64: -1.42 -2.64 -0.93; O 92: -1.14 -2.33 1.02; O 144: 2.10 -1.92 1.22; O 85: 2.09 1.12 -1.46; O 166: -1.33 2.37 0.67; O 83: -2.33 -0.95 -1.31; O 161: 0.05 0.02 2.92; O 72: -0.37 -3.36 -2.84; O 105: -0.94 1.18 -2.51; Zn 66: -1.07 1.49 2.34; O 165: 2.30 -1.50 -3.54; Ga 41: 2.73 1.81 0.19; O 82: -2.70 0.26 1.99; O 111: 2.26 -4.18 -1.33; O 153: 1.77 2.45 1.71; O 84: -0.55 -0.79 -4.32; Ga 43: -2.73 -1.59 1.80; O 89: 4.08 -1.40 -1.39; O 87: -0.19 -4.96 -0.66; Ga 36: 0.85 -4.69 -2.41; Zn 49: 2.35 -2.91 -4.90; Zn 68: 5.84 -1.40 -0.71", "electrons": "one more than O²⁻, OH⁻, H⁻ and H₂ need", "spin's_spread": {"r²SCAN": 0.047, "LAK": 0.044, "HSE06": 0.041}, "atom_with_the_most_spin_in_its_sphere": {"r²SCAN": "In 6", "LAK": "In 6", "HSE06": "In 6"}, "nuclei,_which_are_any_H_and_the_atoms_with_the_most_spin_or_contact_density": [{"nucleus": "¹H of atom 167", "neighbours_(and_how_many_O_each_metal_has)": "Zn at 1.64 Å (3 O), In at 2.15 Å (4 O); nearest O at 2.78 and 2.79 Å", "spin_in_s,_p_and_d": {"r²SCAN": "0.028 0.000 0.000", "LAK": "0.026 0.000 0.000", "HSE06": "0.025 0.000 0.000"}, "isotropic_coupling_MHz": {"r²SCAN": 109, "LAK": 102, "HSE06": 96}, "principal_values_MHz": {"r²SCAN": [107, 108, 113], "LAK": [100, 101, 106], "HSE06": [93, 94, 101]}}, {"nucleus": "¹¹⁵In of atom 6", "neighbours": "O at 2.04, 2.10 and 2.12 Å; nearest metal Ga at 3.12 Å", "from_the_defect_Å": 1.94, "in_the_perfect_film": "O at 2.02, 2.07, 2.10, 2.12 and 2.61 Å; nearest metal Zn at 3.04 Å", "moved_from_there_Å": 0.17, "spin_in_s,_p_and_d": {"r²SCAN": "0.112 0.083 0.003", "LAK": "0.120 0.093 0.000", "HSE06": "0.129 0.083 0.005"}, "isotropic_coupling_MHz": {"r²SCAN": 3520, "LAK": 3594, "HSE06": 3644}, "principal_values_MHz": {"r²SCAN": [3435, 3436, 3691], "LAK": [3499, 3502, 3780], "HSE06": [3552, 3553, 3825]}}, {"nucleus": "¹⁷O of atom 165", "neighbours_(and_how_many_O_each_metal_has)": "Ga at 1.84 Å (4 O), Zn at 1.97 Å (4 O), In at 2.19 Å (5 O)", "from_the_defect_Å": 3.22, "in_the_perfect_film": "Ga at 1.84 Å (4 O), Zn at 1.99 Å (4 O), In at 2.22 Å (6 O), In at 2.61 Å (5 O)", "moved_from_there_Å": 0.19, "spin_in_s,_p_and_d": {"r²SCAN": "0.009 0.071 0.000", "LAK": "0.009 0.073 0.000", "HSE06": "0.010 0.070 0.000"}, "isotropic_coupling_MHz": {"r²SCAN": -83, "LAK": -84, "HSE06": -85}, "principal_values_MHz": {"r²SCAN": [-68, -69, -111], "LAK": [-70, -71, -111], "HSE06": [-70, -71, -114]}}, {"nucleus": "¹¹⁵In of atom 21", "neighbours": "O at 2.07, 2.16, 2.19, 2.25 and 2.32 Å; nearest metal Ga at 2.97 Å", "from_the_defect_Å": 2.25, "in_the_perfect_film": "O at 2.08, 2.14, 2.17, 2.22, 2.31 and 2.32 Å; nearest metal Ga at 3.00 Å", "moved_from_there_Å": 0.14, "spin_in_s,_p_and_d": {"r²SCAN": "0.034 0.032 0.007", "LAK": "0.034 0.035 0.007", "HSE06": "0.038 0.032 0.008"}, "isotropic_coupling_MHz": {"r²SCAN": 1034, "LAK": 936, "HSE06": 1058}, "principal_values_MHz": {"r²SCAN": [996, 997, 1109], "LAK": [894, 896, 1018], "HSE06": [1017, 1019, 1138]}}, {"nucleus": "¹⁷O of atom 144", "neighbours_(and_how_many_O_each_metal_has)": "Zn at 2.00 Å (3 O), Zn at 2.10 Å (4 O), In at 2.12 Å (3 O), In at 2.21 Å (6 O)", "from_the_defect_Å": 2.72, "in_the_perfect_film": "Zn at 1.98 Å (4 O), Zn at 2.08 Å (4 O), In at 2.12 Å (5 O), In at 2.16 Å (6 O)", "moved_from_there_Å": 0.16, "spin_in_s,_p_and_d": {"r²SCAN": "0.004 0.038 0.000", "LAK": "0.004 0.040 0.000", "HSE06": "0.004 0.038 0.000"}, "isotropic_coupling_MHz": {"r²SCAN": -34.0, "LAK": -35.5, "HSE06": -35.0}, "principal_values_MHz": {"r²SCAN": [-26.5, -26.5, -49.0], "LAK": [-28.0, -28.2, -50.2], "HSE06": [-27.1, -27.3, -50.6]}}, {"nucleus": "⁶⁷Zn of atom 49", "neighbours": "O at 1.96, 1.97, 1.97 and 1.98 Å; nearest metal Ga at 3.04 Å", "from_the_defect_Å": 4.7, "in_the_perfect_film": "O at 1.96, 1.97, 1.99 and 1.99 Å; nearest metal Ga at 3.02 Å", "moved_from_there_Å": 0.07, "spin_in_s,_p_and_d": {"r²SCAN": "0.002 0.002 0.002", "LAK": "0.002 0.002 0.002", "HSE06": "0.002 0.002 0.002"}, "isotropic_coupling_MHz": {"r²SCAN": 11.0, "LAK": 9.4, "HSE06": 10.1}, "principal_values_MHz": {"r²SCAN": [10.0, 10.7, 12.3], "LAK": [8.4, 9.1, 10.7], "HSE06": [9.3, 9.8, 11.3]}}, {"nucleus": "⁶⁷Zn of atom 68", "neighbours": "O at 1.89, 2.00, 2.02 and 2.03 Å; nearest metal Zn at 2.76 Å", "from_the_defect_Å": 5.36, "in_the_perfect_film": "O at 1.88, 2.00, 2.03 and 2.03 Å; nearest metal Zn at 2.74 Å", "moved_from_there_Å": 0.04, "spin_in_s,_p_and_d": {"r²SCAN": "0.002 0.001 0.002", "LAK": "0.001 0.001 0.002", "HSE06": "0.002 0.001 0.001"}, "isotropic_coupling_MHz": {"r²SCAN": 7.1, "LAK": 6.2, "HSE06": 6.9}, "principal_values_MHz": {"r²SCAN": [6.4, 6.8, 8.1], "LAK": [5.6, 5.9, 7.2], "HSE06": [6.4, 6.6, 7.7]}}], "ESR_pattern's_standard_deviation_mT": {"whole": {"r²SCAN": 376.8, "LAK": 381.3, "HSE06": 389.6}, "without_the_nucleus_that_adds_most": {"r²SCAN": 106.4, "LAK": 96.3, "HSE06": 108.8}}, "run_times": ["r²SCAN single point with spin, and hyperfine couplings, in VASP (168 atoms): 1,859 s on 16 vCPUs (Intel Xeon).", "LAK single point with spin, and hyperfine couplings, in VASP (168 atoms): 2,697 s on 16 vCPUs (AMD EPYC).", "HSE06 single point with spin, and hyperfine couplings, in VASP (168 atoms): 3,613 s on 32 vCPUs (AMD EPYC)."]}